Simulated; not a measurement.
{"formula": "AgMgInSe3", "space_group": "Cm", "property": "relaxed structure and formation energy", "method": {"name": "r²SCAN+rVV10", "program": "dft", "known_error": "On compounds with a large volume per atom in our tests, it missed measured formation enthalpies by 0.06 eV per atom and volumes by 1.7% on average. Its competing phases and elements may have used any of our builds. Put on one zero, their energies agreed within 0.13 meV per atom in nine of ten, but about one magnetic run in fifty ended in another state."}, "notes": ["A learned potential took the relaxation's first steps, and DFT finished it. No distortion of lower symmetry was looked for, except any that an order of spins or orbitals brings, so the crystal may be unstable against one.", "The hull is built from a list of measured and predicted phases of these elements, in the same method. Most of those were relaxed by a learned potential and then loosely by DFT, which in a few left the potential's cell as it was.", "In our tests the cohesive energies of 22 transition metals missed by 0.4 eV per atom on average, and a compound carries its elements' errors in proportion.", "A label such as Se1 counts that element's sites, in the structure's order.", "The formation energy is relative to fcc Ag, hcp Mg, fcc In and trigonal Se.", "Our list of phases has no other structure of this formula, so none was compared.", "r²SCAN+rVV10 puts Cu's and Ag's filled d levels too high, so such a compound's gap is typically 0.6 to 1.1 eV too narrow, and can close."], "caution": "Some of these results are doubtful; see the notes after them.", "structure": {"cell": {"a": 14.105, "b": 4.231, "c": 6.042, "beta": 115.62}, "sites": [["Ag", "2a", 0, 0, 0], ["Mg", "2a", 0.3367, 0, 0.3397], ["In", "2a", 0.6652, 0, 0.652], ["Se", "2a", 0.1716, 0, 0.9194], ["Se", "2a", 0.4973, 0, 0.2547], ["Se", "2a", 0.8312, 0, 0.5721]], "relaxed_in": "r²SCAN+rVV10", "before_relaxation": {"source": "a calculated one, made by putting other elements into a structure from the Materials Project or the Crystallography Open Database and relaxing it with the learned potential PET-OMat", "space_group": "Cm", "cell": {"a": 14.274, "b": 4.295, "c": 6.106, "beta": 115.3}, "sites": [["Ag", "2a", 0, 0, 0], ["Mg", "2a", 0.3377, 0, 0.3355], ["In", "2a", 0.6674, 0, 0.6497], ["Se", "2a", 0.1722, 0, 0.9171], ["Se", "2a", 0.4996, 0, 0.2526], ["Se", "2a", 0.8341, 0, 0.5703]]}}, "values": {"formation_energy_eV_per_atom": -0.798, "energy_above_hull_meV_per_atom": 26, "cohesive_energy_eV_per_atom": 3.42, "band_gap_eV": 0.66, "gap_is_direct": false, "least_direct_gap_eV": 0.7, "density_g_per_cm3": 4.94, "volume_Å3_per_atom": 27.1, "magnetic_order": "none", "dimensions_of_bonding": 3, "is_polar": true, "nearest_neighbours_Å": {"Mg–Se": 2.53, "In–Se": 2.54, "Ag–Se": 2.63}, "neighbours": {"Ag": "4 Se (2 at 2.63, 1 at 2.65 and 1 at 2.67 Å) [AgSe₄ tetrahedron]", "Mg": "4 Se (1 at 2.53, 2 at 2.56 and 1 at 2.60 Å) [MgSe₄ tetrahedron]", "In": "4 Se (1 at 2.54, 1 at 2.59 and 2 at 2.64 Å) [InSe₄ tetrahedron]", "Se1": "1 Mg at 2.60 Å, 2 In at 2.64 Å and 1 Ag at 2.67 Å", "Se2": "1 Mg at 2.53 Å, 1 In at 2.54 Å and 2 Ag at 2.63 Å", "Se3": "2 Mg at 2.56 Å, 1 In at 2.59 Å and 1 Ag at 2.65 Å"}, "lowest_mixture_of_other_formulas": [{"formula": "AgInSe2", "space_group": "I-42d", "share_of_atoms": 0.667, "formation_energy_eV_per_atom": -0.499, "structure_is_from": "the Materials Project"}, {"formula": "MgSe", "space_group": "Fm-3m", "share_of_atoms": 0.333, "formation_energy_eV_per_atom": -1.473, "structure_is_from": "the Materials Project"}], "energy_above_that_mixture_meV_per_atom": 26}, "notes_on_the_results": {"notes": ["With a gap as narrow as this crystal's, r²SCAN+rVV10 can put the wrong valley lowest, as it does in Ge.", "Through its 4 Se, Ag shares corners with 2 Ag (Ag–Se–Ag 107°), 5 Mg and 5 In. Through its 4 Se, Mg shares corners with 5 Ag, 2 Mg (Mg–Se–Mg 112°) and 5 In. Through its 4 Se, In shares corners with 5 Ag, 5 Mg and 2 In (In–Se–In 107°).", "No moments survive from a start with parallel spins.", "The band gap is indirect, from the zone-boundary point k = (1, 0, 0) to Γ. The least direct gap lies at Γ. Here k is in the reciprocal axes of the conventional cell."]}, "run_times": {"relaxation_and_ground_state": ["The learned potential PET-MAD, first guess at the structure, which DFT may not use (6 atoms): 9 s on 4 vCPUs (Intel Xeon).", "r²SCAN+rVV10 single point, 3 runs (6 atoms): from 10 s (243 k-points) to 44 s (60 k-points, spin-polarised) on 4 vCPUs (AMD EPYC), summing to 66 s.", "r²SCAN+rVV10 relaxation (6 atoms, 120 k-points, 5 steps): 17 s on 4 vCPUs (AMD EPYC 9R45).", "r²SCAN+rVV10 single point with band energies, 2 runs (6 atoms, 135 k-points): 9 s (bands at 10 k-points) and 19 s (bands at 205 k-points) on 4 vCPUs (AMD EPYC 9R45).", "Together these used 8.0 vCPU-minutes."]}}